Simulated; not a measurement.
{"reaction": "AlF3(C2H4) → AlF3 + C2H4", "what": "Loss of C2H4 from (ethylene)trifluoroaluminium as a neutral molecule, in the gas", "ligands": {"C2H4": "ethylene"}, "about": "Each species is calculated as one uncharged molecule in vacuum, in its lowest form found, whatever its form in a real solid, liquid or vapour. Molecules are chosen to fill series, and some have never been made.", "series": ["Loss of C2H4 from MF3(C2H4) as a neutral molecule, in the gas", "Loss of L from AlF3L as a neutral molecule, in the gas", "Loss of C2H4 from Al(C2H4)Z3 as a neutral molecule, in the gas"], "method": {"program": "The DFT code, in Gaussian basis sets, with all electrons and scalar relativity (X2C).", "structures": "Shapes, conformers and spins were searched with the learned potential OrbMol-v2. The lowest few of each spin were then relaxed in PBE0-D3(BJ), which also gave the harmonic vibrations. That used x2c-TZVPPall on C and H, and the energies' basis on other atoms.", "energies": "Single points on those structures, each with a search for lower electronic states, in x2c-TZVPPall (quadruple zeta from K on) with added diffuse functions, and with no counterpoise correction. Open shells are unrestricted, and so is a singlet where that lowers it. Each species has the spin that is lowest in ωB97M-V, which is the main method. ωB97M(2) is a double hybrid.", "CCSD(T)": "On restricted Hartree–Fock orbitals, in x2c-TZVPPall, plus MP2's change on going to x2c-QZVPPall with added diffuse functions. Hf to Hg instead have cc-pwCVTZ-PP and cc-pwCVQZ-PP, with core potentials. The valence is correlated, with any shells just under it, and the rest is frozen. It isn't extrapolated to a complete basis.", "thermal_terms": "An ideal gas at 1 bar, of rigid rotors with PBE0-D3(BJ)'s unscaled harmonic vibrations. The entropy of modes under about 100 cm⁻¹ is damped by Grimme's formula. Only one conformer counts, so entropies and free energies of floppy molecules are rough. All the methods share these terms, and the spin–orbit shift.", "charges_and_bond_orders": "Intrinsic charges and spin populations come from the DFT code's own form of intrinsic atomic orbitals, and bond orders are Wiberg–Mayer indices in similar orbitals.", "spin_orbit_coupling": "Only degenerate radicals' first-order lowering is counted, from their PBE0 orbitals, or for a free atom from the DFT code's built-in PBE atom."}, "check_against_measurements": "On 25 measured binding enthalpies of neutral ligands (mostly CO on transition metals, and amines and ethers on group 13), ωB97M-V is off by a mean of 13 kJ/mol (12%), and misses the marks that were set beforehand. Its changes between like molecules are 52% off, and 23 of the 27 clear ones have the right sign. The other methods' mean errors are PBE0-D3(BJ) 14% (a miss), r²SCAN-D4 17% (a miss), ωB97M(2) 27% (a miss), CCSD(T) 9.9% on 18. CCSD(T)'s leaves out 2 cases with a free Cu atom or opposed spins, withheld by a rule made after this check showed that such values can be far off.", "check_of_the_search": "Of 139 random reactions that were searched again, with 2.5 times the effort and other random starts, 0 of 263 species and 2 of 32 saddles came out over 4 kJ/mol lower. The largest fall in a barrier was 41 kJ/mol (13%). The reaction enthalpies moved by a mean of 0.1 kJ/mol (0.04%). That leaves out 1 whose repeat hadn't ended.", "products_less_reactants": {"enthalpy_at_298_K_kJ_per_mol": {"ωB97M-V": 69.7, "PBE0-D3(BJ)": 71.0, "r²SCAN-D4": 73.6, "ωB97M(2)": 66.4, "CCSD(T)": 62.4}, "agreement": "The 5 values agree on its sign. They span 11 kJ/mol, or 16% of ωB97M-V's.", "its_parts_kJ_per_mol": {"ωB97M-V electronic energy": 75.9, "spin–orbit shift": 0.0, "PBE0-D3(BJ) zero-point energy": -6.4, "heating to 298 K": 0.2}, "PBE0-D3(BJ)_entropy_at_298_K_J_per_mol_K": 126, "ωB97M-V_Gibbs_energy_at_1_bar_kJ_per_mol": {"298 K": 32, "500 K": 6, "700 K": -20}, "D3(BJ)_dispersion's_part_of_PBE0's_value_kJ_per_mol": 7.6}, "the_broken_bond_in_PBE0-D3(BJ)": {"ligand": "C2H4", "binds": "by 2 of its 2 possible donor atoms", "distances_Å": {"Al–C": [2.457, 2.457]}, "sum_of_those_bonds'_orders": 0.3, "ligand's_intrinsic_charge_e": 0.18, "ligand's_Bader_charge_e": 0.06, "electronic_energy_to_part_the_unrelaxed_fragments_kJ_per_mol": 98, "their_relaxation_afterwards_kJ_per_mol": {"the rest": -20, "the ligand": -1}}, "ceilings_on_the_rate": {"method": "A rough ceiling, as no path was searched: the equilibrium constant, times the rate at which the two products would rejoin if every collision of hard spheres 5 Å across did so, and at most kT/h. A barrier to rejoining, a change of spin or the need to line up makes the real rate lower, perhaps by powers of ten. It's the forward rate alone, in the high-pressure limit, so a small molecule at a reactor's pressure can be far slower, and a surface far faster. The rates aren't checked against measurements, and an error of 10 kJ/mol changes one 8-fold at 300 °C. The methods share their entropies, whose error can be tenfold too, and isn't in the spread.", "200 °C": {"log10_of_the_rate_per_s": {"ωB97M-V": 8.9, "PBE0-D3(BJ)": 8.8, "r²SCAN-D4": 8.5, "ωB97M(2)": 9.3, "CCSD(T)": 9.7}, "spread_across_methods_in_powers_of_ten": 1.2, "in_ωB97M-V": {"set_by": "the products' parting", "ΔH_kJ_per_mol": 67, "log10_of_the_prefactor_of_exp(−ΔH/RT)_per_s": 16.3}}, "300 °C": {"log10_of_the_rate_per_s": {"ωB97M-V": 10.2, "PBE0-D3(BJ)": 10.1, "r²SCAN-D4": 9.9, "ωB97M(2)": 10.5, "CCSD(T)": 10.9}, "spread_across_methods_in_powers_of_ten": 1.0, "in_ωB97M-V": {"set_by": "the products' parting", "ΔH_kJ_per_mol": 66, "log10_of_the_prefactor_of_exp(−ΔH/RT)_per_s": 16.2}}, "400 °C": {"log10_of_the_rate_per_s": {"ωB97M-V": 11.1, "PBE0-D3(BJ)": 11.0, "r²SCAN-D4": 10.8, "ωB97M(2)": 11.4, "CCSD(T)": 11.7}, "spread_across_methods_in_powers_of_ten": 0.9, "in_ωB97M-V": {"set_by": "the products' parting", "ΔH_kJ_per_mol": 64, "log10_of_the_prefactor_of_exp(−ΔH/RT)_per_s": 16.1}}}, "species": [{"species": "AlF3(C2H4)", "name": "(ethylene)trifluoroaluminium", "formula": "C2H4AlF3", "spin": "singlet", "starts_relaxed": {"by the learned potential": 40, "by DFT, until clearly higher": 1}, "in_PBE0-D3(BJ)": {"bonds_to_the_centre": [{"ligand": "F", "count": 3, "distances_Å": {"Al–F": 1.647}, "bond_order": 0.63, "relaxed_force_constant_N_per_m": 450, "ligand's_intrinsic_charge_e": -0.62}, {"ligand": "C2H4", "count": 1, "binds": "by 2 of its 2 possible donor atoms", "distances_Å": {"Al–C": [2.457, 2.457]}, "sum_of_those_bonds'_orders": 0.3, "ligand's_intrinsic_charge_e": 0.18}], "angles_degrees": {"C2H4–Al–F": [96, 100], "F–Al–F": [117, 118]}, "centre's_charge_e": {"intrinsic": 1.68, "Bader": 2.55}, "dipole_moment_D": 4.22, "highest_filled_level_eV": -10.04, "orbital_gap_eV": 8.07, "zero_point_energy_kJ_per_mol": 160.9, "entropy_at_298_K_J_per_mol_K": 370, "strongest_harmonic_infrared_bands_[cm⁻¹,km/mol]": [[237, 35], [316, 214], [671, 39], [899, 299], [1058, 107]], "atoms_Å": "Al 0.000 0.000 0.000; F -1.244 -0.021 -1.080; F -0.387 0.061 1.600; F 1.419 0.692 -0.474; C 0.533 -2.259 -0.805; C 0.940 -2.221 0.468; H 1.167 -1.901 -1.609; H -0.431 -2.669 -1.082; H 1.916 -1.830 0.736; H 0.322 -2.599 1.274"}}, {"species": "AlF3", "name": "aluminium trifluoride", "formula": "AlF3", "spin": "singlet", "starts_relaxed": {"by the learned potential": 16, "by DFT, until clearly higher": 3}, "in_PBE0-D3(BJ)": {"bonds_to_the_centre": [{"ligand": "F", "count": 3, "distances_Å": {"Al–F": 1.629}, "bond_order": 0.67, "relaxed_force_constant_N_per_m": 509, "ligand's_intrinsic_charge_e": -0.6}], "angles_degrees": {"F–Al–F": [120]}, "centre's_charge_e": {"intrinsic": 1.81, "Bader": 2.57}, "dipole_moment_D": 0.0, "highest_filled_level_eV": -11.77, "orbital_gap_eV": 10.07, "zero_point_energy_kJ_per_mol": 20.3, "entropy_at_298_K_J_per_mol_K": 278, "strongest_harmonic_infrared_bands_[cm⁻¹,km/mol]": [[246, 67], [298, 140], [957, 382]], "atoms_Å": "Al 0.000 0.000 0.000; F 0.322 0.973 -1.266; F 1.155 -0.307 1.106; F -1.477 -0.667 0.160"}}, {"species": "C2H4", "name": "ethylene", "formula": "C2H4", "smiles": "C=C", "spin": "singlet"}], "run_times": ["search over shapes, conformers and spins, with the learned potential OrbMol-v2, 3 runs (4 to 10 atoms): 14 to 64 s each on 4 vCPUs (AMD EPYC).", "PBE0-D3(BJ) relaxations and vibrations, in the DFT code, 3 runs (4 to 10 atoms): 10 to 86 s each on 4 vCPUs (AMD EPYC).", "single points in four functionals, with PBE0's charges and bond orders, in the DFT code, 3 runs (4 to 10 atoms): 12 to 60 s each on 4 vCPUs (AMD EPYC).", "CCSD(T) in a triple-zeta basis, and MP2 in a quadruple-zeta one, in the DFT code (10 atoms): 63 s on 8 vCPUs (AMD EPYC).", "CCSD(T) in a triple-zeta basis, and MP2 in a quadruple-zeta one, in the DFT code, 2 runs (4 to 6 atoms): 5 to 7 s each on 4 vCPUs (AMD EPYC).", "PBE0-D3(BJ) single points of the two unrelaxed fragments, in the DFT code (4 atoms): 6 s on 4 vCPUs (AMD EPYC)."]}